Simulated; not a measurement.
{"formula": "Sc3Ag8", "space_group": "C2/m", "property": "plasma frequency and Fermi velocity", "method": {"name": "r²SCAN", "program": "The DFT code and BoltzTraP2 26.3.1", "known_error": "In our tests on 28 metals, its plasma frequencies missed the measured ones by 13% in the median and were mostly too high, most of all in the magnets Fe and FeSn, at 1.7 and 2.6 times the measured."}, "notes": ["BoltzTraP2 interpolated the bands from 827 irreducible k-points. The sums over the Fermi surface are at 300 K, without spin–orbit coupling. The plasma frequency is Drude's, unscreened. All electrons are taken to have one mean free path λ, which isn't calculated. Correlations that make electrons heavier are left out."], "values": {"plasma_frequency_eV": 3.67, "rms_fermi_velocity_1e5_m_per_s": 4.48, "resistivity_times_mean_free_path_1e-16_ohm_m2": 18.3, "lowest_plasma_frequency_eV": 2.55, "highest_plasma_frequency_eV": 4.34, "resistivity_times_mean_free_path_along_best_axis_1e-16_ohm_m2": 13.1, "resistivity_times_mean_free_path_along_worst_axis_1e-16_ohm_m2": 37.0}, "structure": {"cell": {"a": 9.362, "b": 4.051, "c": 10.893, "beta": 104.49}, "sites": [["Sc", "2a", 0, 0, 0], ["Sc", "4i", 0.1033, 0, 0.6428], ["Ag", "4i", 0.1706, 0, 0.2721], ["Ag", "4i", 0.2749, 0, 0.9084], ["Ag", "4i", 0.3674, 0, 0.544], ["Ag", "4i", 0.4493, 0, 0.1778]], "relaxed_in": "r²SCAN", "starting_structure": "a calculated one from the Alexandria database"}, "ground_state": {"method": "r²SCAN", "program": "dft", "energy_above_hull_meV_per_atom": 48, "magnetic_order": "none"}, "notes_on_the_results": {"notes": ["The plasma frequency is 4.34 eV along b, 3.90 along c and 2.55 normal to the bc plane, with a root mean square of 3.67. On their own k-mesh, these sums have 0.47 states per eV and atom at the Fermi level.", "The resistivity times λ is 13.1 × 10⁻¹⁶ Ω m² along b, 16.4 along c and 37.0 normal to the bc plane, with a harmonic mean of 18.3."]}, "run_times": {"this_property": ["r²SCAN single point with band energies, 5 runs (11 atoms, 240 k-points): from 12 s (bands at 124 k-points) to 44 s (bands at 827 k-points) on 16 vCPUs, summing to 2.1 min.", "BoltzTraP2, band interpolation and Boltzmann transport, 3 runs (11 atoms, 7 bands): from 5 s (124 irreducible k-points) to 7 s (827 irreducible k-points) on 4 vCPUs (AMD EPYC), summing to 19 s.", "Together these used 36 vCPU-minutes."]}}